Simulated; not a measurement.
{"formula": "Ba(O2)2", "space_group": "C2/c", "property": "phonon spectrum", "method": {"name": "harmonic phonons by finite displacements in r²SCAN", "program": "Our DFT code for the forces and phonopy 4.13 for the interpolation, with our own scripts for the force constants and sums", "known_error": "In our tests of r²SCAN, 11 of 136 crystals with a measured structure had an imaginary mode, and in 7 crystals whose lowest mode was at 20i to 73i cm⁻¹, VASP's lay within 9 cm⁻¹ of it."}, "notes": ["The force constants are from frozen waves at 6 distinct wavevectors, on a superlattice that is at least 9 Å across.", "The electrons are smeared by 0.15 eV, which weakens any anomaly that comes from the Fermi surface.", "The zone's boundary is listed only where a wave doubles the cell.", "The k-points can move a metal's low modes far: in our tests a denser mesh raised one by half in one metal, and made a large imaginary one real in another.", "The spectrum is that of this magnetic state, and weak moments that the real metal lacks could hide an instability.", "A negative frequency is an imaginary one.", "Wavevectors q are in the reciprocal axes of the conventional cell. After ≡ comes the shortest equivalent one.", "The remaining notes are on the crystal's structure and ground state.", "r²SCAN can give a metal moments that are too large, or that the real one lacks, and can choose the wrong order."], "caution": "Some of these results are doubtful; see the notes after them.", "structure": {"cell": {"a": 5.113, "b": 8.391, "c": 6.74, "beta": 91.89}, "sites": [["Ba", "4e", 0, 0.149, 0.25], ["O", "8f", 0.0636, 0.1685, 0.6617], ["O", "8f", 0.0909, 0.4586, 0.0419]], "relaxed_in": "r²SCAN", "starting_structure": "a calculated one from the Alexandria database"}, "values": {"has_imaginary_modes": true, "most_imaginary_frequency_cm-1": -58, "most_imaginary_at": "q = (1/2, 1/2, 1/2)", "highest_frequency_cm-1": 1260, "optical_frequencies_at_gamma_cm-1": [32, 51, 74, 80, 87, 94, 111, 114, 128, 141, 148, 152, 165, 170, 174, 184, 201, 202, 221, 249, 259, 261, 272, 864, 918, 1124, 1260], "frequencies_at_zone_boundary_cm-1": {"q = (1/2, 1/2, 1/2)": [-58, 9, 63, 65, 72, 76, 88, 89, 107, 115, 118, 131, 138, 152, 162, 172, 186, 192, 196, 214, 236, 241, 259, 261, 270, 273, 908, 924, 1156, 1170], "q = (1/2, 1/2, 0)": [-34, -17, 45, 55, 58, 88, 92, 103, 109, 111, 119, 121, 134, 154, 162, 166, 184, 188, 193, 199, 218, 240, 256, 262, 266, 271, 893, 954, 1124, 1198], "q = (1, 0, 0) ≡ (0, 1, 0)": [25, 26, 43, 51, 60, 69, 83, 99, 106, 107, 123, 136, 144, 157, 160, 168, 181, 184, 196, 198, 209, 210, 252, 257, 261, 296, 876, 962, 1110, 1189], "q = (1, 0, 1/2) ≡ (0, 1, 1/2)": [28, 28, 62, 62, 70, 70, 78, 78, 111, 111, 135, 135, 146, 146, 171, 171, 184, 184, 200, 200, 217, 217, 256, 256, 285, 285, 906, 906, 1156, 1156], "q = (0, 0, 1/2)": [36, 36, 53, 53, 72, 72, 98, 98, 112, 112, 120, 120, 150, 150, 174, 174, 183, 183, 203, 203, 210, 210, 254, 254, 268, 268, 876, 876, 1206, 1206]}, "dispersion_cm-1": {"(ζ, 0, 0)": {"ζ = 0": [0, 0, 0, 32, 51, 74, 80, 87, 94, 111, 114, 128, 141, 148, 152, 165, 170, 174, 184, 201, 202, 221, 249, 259, 261, 272, 864, 918, 1124, 1260], "ζ = 1/2*": [-150, -35, -10, 52, 64, 77, 94, 103, 105, 114, 128, 140, 144, 144, 152, 175, 176, 197, 199, 220, 223, 241, 256, 257, 271, 279, 917, 928, 1124, 1200], "ζ = 1": [25, 26, 43, 51, 60, 69, 83, 99, 106, 107, 123, 136, 144, 157, 160, 168, 181, 184, 196, 198, 209, 210, 252, 257, 261, 296, 876, 962, 1110, 1189]}, "(0, ζ, 0)": {"ζ = 0": [0, 0, 0, 32, 51, 74, 80, 87, 94, 111, 114, 128, 141, 148, 152, 165, 170, 174, 184, 201, 202, 221, 249, 259, 261, 272, 864, 918, 1124, 1260], "ζ = 1/2*": [-144, 41, 54, 58, 61, 61, 82, 89, 109, 110, 119, 132, 141, 143, 157, 164, 181, 184, 192, 198, 216, 216, 256, 259, 272, 287, 895, 912, 1117, 1228], "ζ = 1": [25, 26, 43, 51, 60, 69, 83, 99, 106, 107, 123, 136, 144, 157, 160, 168, 181, 184, 196, 198, 209, 210, 252, 257, 261, 296, 876, 962, 1110, 1189]}, "(0, 0, ζ)": {"ζ = 0": [0, 0, 0, 32, 51, 74, 80, 87, 94, 111, 114, 128, 141, 148, 152, 165, 170, 174, 184, 201, 202, 221, 249, 259, 261, 272, 864, 918, 1124, 1260], "ζ = 1/4*": [25, 26, 45, 46, 58, 79, 82, 101, 111, 111, 120, 124, 138, 150, 164, 169, 172, 179, 182, 203, 204, 224, 251, 259, 263, 272, 866, 900, 1153, 1246], "ζ = 1/2": [36, 36, 53, 53, 72, 72, 98, 98, 112, 112, 120, 120, 150, 150, 174, 174, 183, 183, 203, 203, 210, 210, 254, 254, 268, 268, 876, 876, 1206, 1206]}}, "density_of_states": {"bin_width_cm-1": 100, "percent_of_modes": [23, 36, 23, 0, 0, 0, 0, 0, 2, 4, 0, 5, 1], "percent_imaginary": 4.9}, "mean_frequency_cm-1": null, "zero_point_energy_meV_per_atom": null, "vibrational_entropy_J_per_K_mol_atoms": null, "isochoric_heat_capacity_J_per_K_mol_atoms": null}, "ground_state": {"method": "r²SCAN", "program": "our DFT code", "energy_above_hull_meV_per_atom": 58, "magnetic_order": "ferromagnetic", "kind_of_order_is_decided_in_this_method": false}, "notes_on_the_results": {"notes": ["The imaginary modes weren't calculated again with more k-points, although too few can make one where the bands are steep.", "There are imaginary modes at 2 of the 6 wavevectors that were calculated. The lowest calculated mode is 58i cm⁻¹ at q = (1/2, 1/2, 1/2). It has 58% of its kinetic energy on Ba and 42% on O. O moves furthest. So in r²SCAN the crystal would distort at 0 K, but that functional can invent such a mode in a magnetic metal. In our test it gave a stable ferromagnet (hcp Co) a mode of about 250i cm⁻¹ in two codes, where PBEsol has a real one at 266 cm⁻¹. The interpolation between the waves goes down to 150i cm⁻¹, which may be its own error.", "The sums over the modes don't count as values, since they need every mode to be real. With every imaginary mode, which is 4.9% of all, taken as a real one of the same size, the sums over the zone give a mean frequency of 268 cm⁻¹, a zero-point energy of 49.8 meV per atom, and at 298 K an entropy of 33.2 and a heat capacity of 21.1 J/(K·mol of atoms). The lowest gap in the spectrum runs from 296 to 864 cm⁻¹.", "It's calculated as a metal, without LO–TO splitting, so if the real crystal has a gap, the top of each band of modes may be too low.", "The forces are those of its calculated ferromagnetic order at 0 K.", "The dispersion's lines are in the reciprocal axes of the conventional cell, and run from Γ up to the wave that doubles the primitive cell. A point with * is interpolated, which is least sure for the lowest branches, and can make a real mode imaginary. On a superlattice under 10 Å across, a low mode with * can be off by half or more, as one was in our test of HfVGe. A mode with * that lies below the lowest calculated one may be the interpolation's own error. Here the interpolation may well make the lowest modes too soft.", "The remaining notes are on the crystal's structure and ground state.", "The magnetic order is undecided, since the lowest states are too close to rank with confidence.", "The crystal's O₂ or O₃ groups have unpaired electrons, which r²SCAN spreads into a band. The superoxides of K, Rb and Cs are really insulators (Kováčik et al., 2012, arXiv:1206.1423), and this crystal may well be one too."]}, "run_times": {"this_property": ["Our DFT code, r²SCAN single point, 73 runs (spin-polarised): from 25 s (10 atoms, 480 k-points) to 4.3 min (20 atoms, 240 k-points) on 16 vCPUs, summing to 1.9 h.", "phonopy, phonon spectrum and thermal properties from given force constants (10 atoms): 2 s on 4 vCPUs (Intel Xeon).", "phonopy, phonon density of states from given force constants (10 atoms): 1 s on 4 vCPUs (Intel Xeon).", "phonopy, phonon dispersion from given force constants (10 atoms): 1 s on 4 vCPUs (Intel Xeon).", "Together these used 30 vCPU-hours."]}}